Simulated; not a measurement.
{"formula": "MgZnGeO4", "space_group": "P4_122", "property": "lattice thermal conductivity", "of": {"temperature_K": 600}, "method": {"name": "the phonons' Boltzmann equation with three-phonon, four-phonon and isotope scattering, and wave-like tunnelling between branches, on forces from r²SCAN", "program": "The DFT code, phono3py 4.13 and FourPhonon 1.3, with our own scripts for the force constants", "known_error": "In our test of r²SCAN near 300 K on 44 crystals that are bonded in three dimensions, it lay typically 13% above single crystals' measured values and 50% above polycrystals', and one in ten was off by a factor of 2."}, "notes": ["Mg and Zn are ordered here on sites with like surroundings, over which a real sample may mix them at random. The conductivity is the ordered model's. Scattering by disorder is left out, so the disordered alloy's may be several times lower, above all where it mixes unlike masses.", "The conductivity is a mean over directions, for the perfect lattice as it is at 0 K, whether or not that survives to this temperature.", "The force constants were fitted to the forces in 50 randomly displaced supercells, with Born charges found by perturbation theory with r²SCAN.", "The strongest bonds set the cubic forces' share, which says little of a loosely held atom.", "The carriers' medians are weighted by the heat that each mode carries, and that of the free path needn't be the product of the other two. These medians follow whichever modes still carry the heat, so more scattering can raise them.", "Branches are counted from the lowest at each wavevector.", "The phonons' mesh has 245 wavevectors, and a listed mode's share of the heat is that of all its equivalent wavevectors together. The modes nearest Γ also stand for the longer waves that the mesh misses, so their shares, and those of the lowest frequencies, depend on the mesh.", "Tunnelling between branches is in the conductivity, and is left out of the shares of the heat and of the medians.", "An element's sites are numbered in the order in which the structure lists them.", "Wavevectors q are in the reciprocal axes of the conventional cell.", "The remaining notes are on the crystal's structure and ground state.", "The gap in r²SCAN is typically 20 to 30% too narrow, by our tests."], "caution": "The crystal's structure or ground state is in some doubt; see the notes after the results.", "structure": {"cell": {"a": 5.86, "c": 8.291}, "sites": [["Mg", "4a", 0, 0.2515, 0], ["Zn", "4b", 0.5, 0.2509, 0], ["Ge", "4c", 0.2478, 0.2478, 0.375], ["O", "8d", 0.0015, 0.2467, 0.2491], ["O", "8d", 0.2468, 0.5022, 0.0027]], "relaxed_in": "r²SCAN", "starting_structure": "a calculated one from the Open Quantum Materials Database"}, "values": {"conductivity_W_per_m_K": 6.0, "conductivity_by_axis_W_per_m_K": {"a": 5.8, "b": 5.8, "c": 6.2}, "isotopically_pure_conductivity_W_per_m_K": 6.0, "conductivity_in_100_nm_grains_W_per_m_K": 3.7, "conductivity_by_axis_within_one_100_nm_grain_W_per_m_K": {"a": 3.6, "b": 3.6, "c": 3.9}, "frequency_below_which_heat_is_carried_in_100_nm_grains_cm-1": {"50%": 82, "90%": 201}, "percent_of_heat_by_the_lowest_three_branches_in_100_nm_grains": 79, "lattice_thermal_diffusivity_mm2_per_s": 1.6, "isochoric_heat_capacity_MJ_per_m3_K": 3.74, "heat_carriers": {"median_free_path_nm": 58, "median_speed_km_per_s": 4.2, "median_lifetime_ps": 11, "percent_of_heat_capacity_that_carries_half_the_heat": 0.21}, "frequency_below_which_heat_is_carried_cm-1": {"50%": 62, "90%": 128}, "percent_of_heat_by_frequency_cm-1": {"0 to 50": 28, "50 to 75": 33, "75 to 100": 20, "100 to 125": 10, "125 to 150": 2, "150 to 175": 1, "175 to 200": 1, "200 to 225": 1, "over 225": 5}, "percent_of_heat_by_branch": {"1": 22, "2": 43, "3": 24, "4": 1, "5": 1, "6": 0, "7 to 84": 10}, "modes_that_carry_the_most_heat": [{"branch": 2, "at": "q = (1/7, 0, 0)", "equivalent_wavevectors": 4, "frequency_cm-1": 37, "speed_km_per_s": 4.4, "lifetime_ps": 64, "percent_of_heat": 10.7}, {"branch": 3, "at": "q = (1/7, 0, 0)", "equivalent_wavevectors": 4, "frequency_cm-1": 62, "speed_km_per_s": 7.5, "lifetime_ps": 18, "percent_of_heat": 8.4}, {"branch": 3, "at": "q = (1/7, 0, 1/5)", "equivalent_wavevectors": 8, "frequency_cm-1": 88, "speed_km_per_s": 7.3, "lifetime_ps": 9.1, "percent_of_heat": 7.0}, {"branch": 2, "at": "q = (0, 0, 1/5)", "equivalent_wavevectors": 2, "frequency_cm-1": 36, "speed_km_per_s": 4.4, "lifetime_ps": 67, "percent_of_heat": 5.6}, {"branch": 1, "at": "q = (0, 0, 1/5)", "equivalent_wavevectors": 2, "frequency_cm-1": 36, "speed_km_per_s": 4.4, "lifetime_ps": 62, "percent_of_heat": 5.0}, {"branch": 2, "at": "q = (1/7, 1/7, 1/5)", "equivalent_wavevectors": 8, "frequency_cm-1": 62, "speed_km_per_s": 4.2, "lifetime_ps": 21, "percent_of_heat": 4.9}, {"branch": 2, "at": "q = (1/7, 1/7, 0)", "equivalent_wavevectors": 4, "frequency_cm-1": 51, "speed_km_per_s": 4.2, "lifetime_ps": 33, "percent_of_heat": 4.3}, {"branch": 1, "at": "q = (1/7, 1/7, 0)", "equivalent_wavevectors": 4, "frequency_cm-1": 50, "speed_km_per_s": 4.2, "lifetime_ps": 30, "percent_of_heat": 3.9}], "heat_capacity_weighted_anharmonic_linewidth_percent_of_frequency": 3.7, "cubic_forces_at_classical_thermal_displacements_percent_of_harmonic": 22, "four_phonon_percent_of_heat_carrying_phonons_scattering": 8, "tunnelling_percent_of_conductivity": 14}, "ground_state": {"method": "r²SCAN", "program": "dft", "energy_above_hull_meV_per_atom": 33, "magnetic_order": "none"}, "notes_on_the_results": {"notes": ["The conductivity would be 8% higher without four-phonon scattering, and unchanged in the relaxation-time approximation.", "Our own correction for the longest sound waves, which phono3py's mesh samples poorly, gives 20% of the conductivity.", "The grains' walls are taken to scatter every phonon. The conductivity in grains includes 0.84 W/(m K) of tunnelling, which was calculated again with the walls' scattering added to the modes' widths. The values by axis within one grain include tunnelling.", "Tunnelling isn't calculated again for the mean values without four-phonon scattering and with one isotope of each element, but is held at 0.84 W/(m K).", "By the fitted force constants, the lowest optical mode at Γ is 118 cm⁻¹, moving the atoms mostly perpendicular to c, with 81% of its kinetic energy on Zn and 12% on Ge; and the lowest mode of the waves that double the cell, at Z, is 84 cm⁻¹, moving the atoms mostly perpendicular to c, with 39% of its kinetic energy on Zn, 30% on Ge and 23% on O (12% on O2 and 11% on O1). A mode can be low because its atoms are heavy, so these shares needn't show which atom is held most loosely.", "A separate calculation of its harmonic spectrum, by frozen waves, found no imaginary mode at its own wavevectors.", "The remaining notes are on the crystal's structure and ground state.", "The crystal lies 33 meV per atom above another structure of this formula, one from OQMD in space group P4_122 too but with its atoms arranged differently."]}, "run_times": {"this_property": ["Drawing of randomly displaced supercells: 3 s on 4 vCPUs (AMD EPYC).", "r²SCAN single point, 54 runs: from 7 s (84 atoms, 4 k-points) to 49 s (140 atoms, 6 k-points) on 16 vCPUs, summing to 18 min.", "r²SCAN DFPT permittivity and Born charges with their ground state (28 atoms, 64 k-points, further k-points of its own for the field's response): 41 s on 16 vCPUs (Intel Xeon).", "phono3py and FourPhonon, phonon Boltzmann transport with three-phonon scattering and randomly sampled four-phonon processes, after a fit of force constants to given forces (28 atoms, 245 three-phonon q-points): 4.3 min on 16 vCPUs (AMD EPYC).", "Together these used 6.2 vCPU-hours."]}}